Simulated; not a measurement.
{"formula": "CaCu4Zn8", "space_group": "I4/mmm", "property": "orbital make-up of the electronic states", "method": {"name": "r²SCAN, with Löwdin's projections of the states", "program": "our DFT code", "known_error": "In our tests on 61 crystals, our DFT code and VASP agreed within 0.05 eV on a centre and 1 point on a share nine times in ten, but another choice of orbitals often changes a share by 10 to 60% of itself, and typically moves a centre by 0.1 eV, or by 0.3 for an early metal's d and 0.7 for a metal's p."}, "notes": ["Our DFT code projects the states on free atoms' orbitals, made orthogonal by Löwdin's method, and our own script averages over energy, so counts and shares are approximate.", "A shell's centre is the mean energy of the middle 80% of its filled states, over all its element's atoms, and its marks are the means around their 10% and 90% points. Its count includes its share of the bonds, so a formally empty shell has one too.", "In our tests against measurement (in arXiv:1505.05245 and arXiv:2007.11150), r²SCAN put the d states of Zn and Cd 1.6 to 3.2 eV too high.", "Energies are from the Fermi level, and states are counted down to −12 eV, or −17 for Zn 3d. A shell may have gaps between its marks, so its centre is a mean and needn't be a level. Weight in a distant band can pull a mark far out, and the centre too.", "Densities of states are of both spins, and are converged to about 5%, except beside narrow peaks and in dips. Those at the Fermi level are averaged over about 0.1 eV, so beside a steep edge they take in its tail.", "The empty d shell of Ca is projected on for the shares, and not for the counts.", "The d shell of Ca is wide enough to take in part of the neighbours' states, so its weight at the Fermi level can be too high."], "caution": "Some of these results are doubtful; see the notes after them.", "structure": {"cell": {"a": 8.703, "c": 4.931}, "sites": [["Ca", "2a", 0, 0, 0], ["Cu", "8f", 0.25, 0.25, 0.25], ["Zn", "8i", 0.3499, 0, 0], ["Zn", "8j", 0.2776, 0.5, 0]], "relaxed_in": "r²SCAN", "starting_structure": "a calculated one from the Open Quantum Materials Database"}, "values": {"filled_shells": {"Cu 3d": {"electrons_per_atom": 9.8, "centre_eV": -3.4, "lower_mark_eV": -4.4, "upper_mark_eV": -2.5}, "Zn 3d": {"electrons_per_atom": 10.0, "centre_eV": -7.61, "lower_mark_eV": -8.1, "upper_mark_eV": -7.1}}, "states_at_the_fermi_level_per_eV_per_atom": 0.34, "mean_states_per_eV_per_atom_in_ranges_from_the_fermi_level": {"−1.5 to 0 eV": 0.33, "−0.3 to 0 eV": 0.38, "0 to 0.3 eV": 0.33, "0 to 1.5 eV": 0.27}, "shares_at_the_fermi_level_percent": {"Ca 3d": 16, "Cu 3d": 8, "Zn 3d": 1, "the rest": 74}, "states_at_the_fermi_level_per_eV_per_atom_of_its_element": {"Ca 3d": 0.72, "Cu 3d": 0.091, "Zn 3d": 0.007}}, "ground_state": {"method": "r²SCAN", "program": "our DFT code", "energy_above_hull_meV_per_atom": 12, "magnetic_order": "none"}, "notes_on_the_results": {"notes": ["Within 1.5 eV of the Fermi level the density of states, per eV and atom and averaged over about 0.1 eV, is highest (0.39) at −0.20 eV. Within 1.5 eV of the Fermi level it is lowest (0.19) at +1.20 eV.", "The rest of the states lies in shells that aren't named, such as most elements' outer s, or in no orbital, as between the atoms. At the Fermi level it is so large that the named shells are a poor description. Most metals' empty p shells aren't projected on, so their neighbours' counts and shares take in part of that weight."]}, "run_times": {"this_property": ["Our DFT code, r²SCAN single point with density of states, 2 runs (13 atoms, 8×8×8 k-mesh, 15×15×15 k-mesh for the density of states): 31 to 32 s each on 16 vCPUs (AMD EPYC).", "Of these, the runs added for the analysis of the shells (methods run: r²SCAN) used 8.5 vCPU-minutes.", "Of these, the runs added for the analysis of the Fermi level (methods run: r²SCAN) used 8.3 vCPU-minutes.", "A calculation may also rest on runs that weren't added for it."]}}